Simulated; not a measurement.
{"formula": "Sc2NbZn6", "space_group": "P6/mmm", "property": "relaxed structure and formation energy", "method": {"name": "r²SCAN", "program": "dft", "known_error": "On alloys and other crystals with few anions or none in our tests, it missed measured formation enthalpies by 0.05 eV per atom and volumes by 1.5% on average. Its competing phases and elements may have used any of our builds. Put on one zero, their energies agreed within 0.13 meV per atom in nine of ten, but about one magnetic run in fifty ended in another state."}, "notes": ["A learned potential took the relaxation's first steps, and DFT finished it. No distortion of lower symmetry was looked for, except any that an order of spins or orbitals brings, so the crystal may be unstable against one.", "The hull is built from a list of measured and predicted phases of these elements, in the same method. Most of those were relaxed by a learned potential and then loosely by DFT, which in a few left the potential's cell as it was.", "In our tests the cohesive energies of 22 transition metals missed by 0.4 eV per atom on average, and a compound carries its elements' errors in proportion.", "The states at the Fermi level are averaged over about 0.1 eV.", "The formation energy is relative to hcp Sc (ferromagnetic in r²SCAN, unlike the real metal; the moments lower that metal by about 40 meV per Sc atom), bcc Nb and hcp Zn.", "Our list of phases has no other structure of this formula, so none was compared."], "values": {"formation_energy_eV_per_atom": -0.299, "energy_above_hull_meV_per_atom": 49, "cohesive_energy_eV_per_atom": 2.89, "band_gap_eV": 0.0, "states_at_fermi_level_per_eV_per_atom": 0.51, "unenhanced_sommerfeld_coefficient_mJ_per_K2_per_mol_of_atoms": 1.2, "density_g_per_cm3": 6.51, "volume_Å3_per_atom": 16.3, "magnetic_order": "none", "dimensions_of_bonding": 3, "is_polar": false, "nearest_neighbours_Å": {"Zn–Zn": 2.44, "Nb–Zn": 2.89, "Sc–Zn": 2.92}, "neighbours": {"Sc": "12 Zn at 2.92 Å and 2 Sc at 3.09 Å", "Nb": "12 Zn at 2.89 Å and 2 Nb at 3.09 Å", "Zn": "5 Zn (2 at 2.44, 1 at 2.52 and 2 at 3.09 Å), 2 Nb at 2.89 Å and 4 Sc at 2.92 Å"}, "lowest_mixture_of_other_formulas": [{"formula": "ScZn2", "space_group": "P6/mmm", "share_of_atoms": 0.667, "formation_energy_eV_per_atom": -0.407, "structure_is_by_analogy": true}, {"formula": "NbZn2", "space_group": "P6_3/mmc", "share_of_atoms": 0.333, "formation_energy_eV_per_atom": -0.232, "structure_is_from": "the Materials Project"}], "energy_above_that_mixture_meV_per_atom": 49}, "structure": {"cell": {"a": 7.407, "c": 3.089}, "sites": [["Sc", "2c", "1/3", "2/3", 0], ["Nb", "1a", 0, 0, 0], ["Zn", "6k", 0.3298, 0, 0.5]], "relaxed_in": "r²SCAN", "before_relaxation": {"source": "a calculated one from the Alexandria database", "space_group": "P6/mmm", "cell": {"a": 7.515, "c": 3.081}, "sites": [["Sc", "2c", "1/3", "2/3", 0], ["Nb", "1a", 0, 0, 0], ["Zn", "6k", 0.33, 0, 0.5]]}}, "notes_on_the_results": {"notes": ["No lower state came from starting with parallel or opposed spins."]}, "run_times": {"relaxation_and_ground_state": ["The learned potential PET-MAD, first guess at the structure, which DFT may not use (9 atoms): 11 s on 4 vCPUs (AMD EPYC).", "r²SCAN single point, 10 runs: from 9 s (9 atoms, 300 k-points, light settings) to 31 s (18 atoms, 150 k-points, spin-polarised, light settings) on 4 vCPUs (AMD EPYC), summing to 3.0 min.", "r²SCAN single point (18 atoms, 216 k-points, spin-polarised, light settings): 26 s on 16 vCPUs (AMD EPYC).", "r²SCAN relaxation (9 atoms, 300 k-points, 4 steps): 17 s on 4 vCPUs (AMD EPYC).", "r²SCAN relaxation (9 atoms, 784 k-points, 4 steps): 10 s on 16 vCPUs (AMD EPYC).", "r²SCAN single point with band energies (9 atoms, 351 k-points, bands at 152 k-points): 11 s on 16 vCPUs (AMD EPYC).", "Together these used 26 vCPU-minutes."]}}